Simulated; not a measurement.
{"formula": "AgCuHgSiSe4", "space_group": "I-4", "property": "point defect", "of": {"defect": "interstitial H"}, "method": {"name": "HSE06 supercell at one k-point, with the atoms held where r²SCAN left them after a search in PBEsol, and corrected for its size", "program": "VASP 6.6.1, with our DFT code for the band gap and the permittivities, and pydefect 0.10.1 for the correction", "known_error": "Hydrogen's levels were 0.09 eV from measured ones on average in eight semiconductors."}, "notes": ["A shallow level's depth isn't the hybrid's own, since the model takes its mass and permittivity from the study in r²SCAN.", "The remaining notes are on the crystal's structure and ground state.", "r²SCAN puts Cu's and Ag's filled d levels too high, so such a compound's gap is typically 0.6 to 1.1 eV too narrow, and can close."], "caution": "Some of these results are doubtful; see the notes after them.", "structure": {"cell": {"a": 5.864, "c": 11.209}, "sites": [["Ag", "2a", 0, 0, 0], ["Cu", "2b", 0, 0, 0.5], ["Hg", "2c", 0, 0.5, 0.25], ["Si", "2d", 0, 0.5, 0.75], ["Se", "8g", 0.2034, 0.2641, 0.6251]], "relaxed_in": "r²SCAN", "starting_structure": "a calculated one from the Open Quantum Materials Database"}, "values": {"host_band_gap_eV": 0.85, "stable_charges": [1, 0], "transition_levels": [{"charges": "+1/0", "above_valence_band_eV": 0.85, "below_conduction_band_eV": 0.0, "kind": "shallow donor"}]}, "ground_state": {"method": "r²SCAN", "program": "our DFT code", "energy_above_hull_meV_per_atom": 8, "magnetic_order": "none"}, "notes_on_the_results": {"notes": ["Charges from +1 to −1 were calculated, in a supercell of 48 atoms whose images lie 10.8 Å apart. There, at one mean-value k-point, away from Γ, VASP relaxed eleven defect structures with PBEsol, and then, with r²SCAN, the best at each charge that the defect held. A relaxation stops, often at its first step in the second functional, once it is predicted to gain under 4 meV more in the first or 8 meV in the second, and that gain is counted. One that runs out of steps may have up to 50 meV left. The size correction (after Kumagai and Oba) uses a static permittivity of 11.9 to 18.4 by axis, from our DFT code's perturbation theory with r²SCAN. That functional gives this crystal a direct gap of only 0.17 eV, so the permittivity is a rough one, from a coarse k-mesh that avoids the points of high symmetry.", "VASP then ran HSE06 on three of the defect's structures and on the perfect cell, with the atoms held. Those are the states that were stable in r²SCAN or might become so, and the hybrid hasn't tested any other charge. The valence-band top is the perfect cell's highest level, moved by r²SCAN's step from its k-point to the true top, and the gap of 0.8 eV is HSE06's by our DFT code. These values leave out spin–orbit coupling, which narrows the ground state's gap by 0.04 eV.", "As the Fermi level rises through the gap, the defect's charge goes from +1 to 0. (+1/0) is shallow: no deeper state of its electron was found, and a hydrogen-like model with a calculated band mass of 0.095 free-electron masses binds it by under 0.01 eV. No negative state was found to be stable in the gap (though the crossing (+1/−1) lies only 0.18 eV inside the conduction band).", "Counting from the valence-band top, the study from r²SCAN's energies, in the same gap, has (+1/0) shallow, under 0.01 eV from the conduction-band bottom by a hydrogen-like model.", "At a charge of +1, it has 1 Se at 1.55 Å.", "In HSE06 some of the charge is in a band at a charge of 0, so that state is left out.", "These further numbers aren't settled. A state at a charge of 0 isn't counted, since some of the charge is in a band. If it is counted, then by HSE06's own states, at +1, 0 and −1, (+1/0) lies 0.52 eV inside the conduction band. The energy of so spread an electron depends on the cell. At its one k-point, the perfect crystal's lowest empty level lies 0.75 eV above the conduction-band bottom, and the electron gains up to 0.11 eV by exchange with itself.", "Only its likeliest places were calculated, so a lower one may have been missed. With so narrow a gap in r²SCAN the bands are far from parabolic, so the band mass is rough, and so is a shallow level's depth. Only the nearest neighbours are listed, so longer bonds may be left out."]}, "run_times": {"this_property": ["Our DFT code, r²SCAN single point (8 atoms, 4×4×4 k-mesh): 10 s on 4 vCPUs (AMD EPYC).", "Our DFT code, HSE06 single point with band energies, 2 runs (8 atoms, 75 k-points): 58 s (bands at 2 k-points) and 87 s (bands at 3 k-points) on 16 vCPUs (AMD EPYC).", "Our DFT code, HSE06 single point (8 atoms, 75 k-points): 43 s on 16 vCPUs (AMD EPYC).", "Our DFT code, r²SCAN single point with band energies (8 atoms, 5×5×5 k-mesh, bands at 4 k-points): 13 s on 4 vCPUs (AMD EPYC).", "Our DFT code, r²SCAN DFPT permittivity and Born charges with their ground state (8 atoms, 4×4×4 k-mesh): 3.9 min on 16 vCPUs (AMD EPYC).", "Our DFT code, r²SCAN DFPT Γ-point phonons with their ground state (8 atoms, 4×4×4 k-mesh): 9.1 min on 16 vCPUs (AMD EPYC).", "pydefect, finite-size charge corrections, 13 runs: 2 to 3 s each on 4 vCPUs (AMD EPYC), summing to 33 s.", "Its runs, timed or not, include those on the perfect crystal, and the semilocal search for the defect's structures."]}}